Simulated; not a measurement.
{"formula": "TbZn3", "space_group": "Pnma", "property": "optical response and colour of a metal", "method": {"name": "r²SCAN", "program": "our DFT code", "known_error": "In our tests on 21 metals, its reflectance near 633 nm missed the measured one by 4 percentage points in the median, but by 19 to 28 in copper, TiN and AuAl₂, and in an earlier test by 38 in VN."}, "notes": ["The spectrum is that of independent particles, without local fields or spin–orbit coupling. The free electrons' damping isn't calculated, but taken as 0.1 eV. The transitions between bands are smeared by 0.1 eV, and their lifetimes, which would smooth peaks and dips, are left out.", "A reflectance is a flat surface's at normal incidence, and the colour is that of its mirror reflection in daylight. They and ε are means over polarisations. The film is free-standing and has that mean ε, and the sunlight is AM1.5G. The sphere is far smaller than the wavelength, and a value for a range is a mean over photon energy. The dip is the lowest clear local minimum from 390 to 750 nm, and its place is only rough.", "The 4f electrons of Tb are held in the core, so every transition from or to them is missing.", "The lowest plasmon is taken as the first energy at which ε₁ rises through zero with an ε₂ under 2, or under 5 if that zero is sharp. The strongest peak of energy loss can lie far higher. Over 8 eV ε₁ often grazes zero, so the plasmon can be many eV wide, and another zero could have counted. Its energy hasn't been tested against measurement.", "The remaining notes are on the crystal's structure and ground state.", "Tb is calculated as trivalent, with its 4f electrons held in the core, so their moment and levels are left out. Its PAW file is pslibrary's, regenerated with an added f projector that was set by agreement with VASP."], "values": {"unscreened_plasma_energy_of_free_electrons_eV": 3.65, "least_unscreened_plasma_energy_over_polarisations_eV": 3.25, "polarisation_of_plasmon_and_onset": "along b", "lowest_plasmon_eV": 13.5, "interband_onset_eV": null, "reflectance_percent": {"450 nm": 54, "550 nm": 54, "633 nm": 56, "650 nm": 56}, "permittivity_at_633_nm": {"ε1": -0.93, "ε2": 20}, "dip_in_reflectance": {"wavelength_nm": 480, "reflectance_percent": 52}, "interband_ε2": {"0.5 eV": 59, "0.75 eV": 44, "1 eV": 40, "1.25 eV": 35, "1.5 eV": 27, "2 eV": 20, "3 eV": 16, "5 eV": 7.2}, "plasmonic_quality_−ε1/ε2_at_633_nm": 0.05, "colour_CIELAB": {"L*": 78, "a*": 1, "b*": 0, "C*": 1}, "sunlight_absorbed_by_an_opaque_piece_percent": 40, "daylight_through_a_10_nm_film_percent": 22, "width_of_hyperbolic_range_eV": 0.0, "absorption_of_a_small_sphere_in_water_um2_per_um3": {"400 to 700 nm": 14, "700 to 1350 nm": 4.9}, "mean_interband_ε2_from_800_to_2500_nm": 39}, "structure": {"cell": {"a": 6.642, "b": 4.354, "c": 9.982}, "sites": [["Tb", "4c", 0.2192, 0.25, 0.1594], ["Zn", "4c", 0.0852, 0.25, 0.8531], ["Zn", "4c", 0.2777, 0.25, 0.4549], ["Zn", "4c", 0.4637, 0.25, 0.8942]], "relaxed_in": "r²SCAN", "starting_structure": "a calculated one from the Materials Project"}, "ground_state": {"method": "r²SCAN", "program": "our DFT code", "energy_above_hull_meV_per_atom": 0, "magnetic_order_without_4f_moments": "none"}, "notes_on_the_results": {"notes": ["The free electrons' plasma energy is 3.65 eV (3.7 along a, 4.0 along b and 3.3 along c). The plasmon is given for light polarised along b, where the crystal conducts best. That polarisation's ε₁ first rises through zero at 0.71 eV, but with an ε₂ of 42 that is too damped to count as a plasmon. The lowest zero that is sharp, or has little loss, is the plasmon at 13.50 eV.", "For light polarised along b, the ε₂ of the transitions between bands is already over 1 at 0.3 eV, the lowest energy that is looked at, so no onset is given. A clear window, in which it stays under 1 just above the plasmon, is looked for only where the plasmon lies under 5 eV.", "At 633 nm, by axis, ε is −0.88 + 17i along a, −4.8 + 16i along b and 2.9 + 28i along c. Depending on the polarisation, it reflects 52% along a, 57% along b and 58% along c, a contrast of 5 points by the unrounded values.", "The absorption of a small sphere of it in water has no strong, clear peak between 0.5 and 5 eV, but rises to 71 μm² per μm³ by 5 eV. The sphere's plasmon needs ε₁ near −3.5 and a small ε₂.", "From 1.67 eV to 3.23 eV, ε₁ is negative for one polarisation and positive for another, and that is the widest of several such stretches. But to count as hyperbolic it has to be larger in size than ε₂ in both, and no such range is 0.05 eV wide. Within that stretch it comes nearest at 2.64 eV, where ε is 1.4 + 20i along a, 3.4 + 12i along b and −9.2 + 18i along c."]}, "run_times": {"this_property": ["Our DFT code, r²SCAN single point with independent-particle optics (16 atoms, 210 k-points, 105 empty bands): 70 min on 4 vCPUs (AMD EPYC)."]}}